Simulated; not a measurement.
{"formula": "Ca2Rh5Si4", "space_group": "Fmmm", "property": "optical response and colour of a metal", "method": {"name": "r²SCAN", "program": "dft", "known_error": "In our tests on 21 metals, its reflectance near 633 nm missed the measured one by 4 percentage points in the median, but by 19 to 28 in copper, TiN and AuAl₂, and in an earlier test by 38 in VN."}, "notes": ["The spectrum is that of independent particles, without local fields or spin–orbit coupling. The free electrons' damping isn't calculated, but taken as 0.1 eV. The transitions between bands are smeared by 0.1 eV, and their lifetimes, which would smooth peaks and dips, are left out.", "A reflectance is a flat surface's at normal incidence, and the colour is that of its mirror reflection in daylight. They and ε are means over polarisations. The film is free-standing and has that mean ε, and the sunlight is AM1.5G. The sphere is far smaller than the wavelength, and a value for a range is a mean over photon energy.", "The lowest plasmon is taken as the first energy at which ε₁ rises through zero with an ε₂ under 2, or under 5 if that zero is sharp. The strongest peak of energy loss can lie far higher. Over 8 eV ε₁ often grazes zero, so the plasmon can be many eV wide, and another zero could have counted. Its energy hasn't been tested against measurement."], "structure": {"cell": {"a": 5.647, "b": 9.778, "c": 13.563}, "sites": [["Ca", "8i", 0, 0, 0.3716], ["Rh", "4a", 0, 0, 0], ["Rh", "8e", 0.25, 0.25, 0], ["Rh", "8f", 0.25, 0.25, 0.25], ["Si", "16m", 0, 0.1574, 0.1301]], "relaxed_in": "r²SCAN", "starting_structure": "a calculated one from the Alexandria database"}, "values": {"unscreened_plasma_energy_of_free_electrons_eV": 4.28, "least_unscreened_plasma_energy_over_polarisations_eV": 2.37, "polarisation_of_plasmon_and_onset": "along c", "lowest_plasmon_eV": 18.3, "interband_onset_eV": null, "reflectance_percent": {"450 nm": 47, "550 nm": 51, "633 nm": 54, "650 nm": 54}, "permittivity_at_633_nm": {"ε1": -1.8, "ε2": 12}, "interband_ε2": {"0.5 eV": 46, "0.75 eV": 27, "1 eV": 22, "1.25 eV": 19, "1.5 eV": 16, "2 eV": 12, "3 eV": 8.3, "5 eV": 6.2}, "plasmonic_quality_−ε1/ε2_at_633_nm": 0.15, "colour_CIELAB": {"L*": 77, "a*": 1, "b*": 5, "C*": 5}, "sunlight_absorbed_by_an_opaque_piece_percent": 44, "daylight_through_a_10_nm_film_percent": 37, "width_of_hyperbolic_range_eV": 0.0, "absorption_of_a_small_sphere_in_water_um2_per_um3": {"400 to 700 nm": 22, "700 to 1350 nm": 5.7}, "mean_interband_ε2_from_800_to_2500_nm": 24}, "ground_state": {"method": "r²SCAN", "program": "dft", "energy_above_hull_meV_per_atom": 80, "magnetic_order": "none"}, "notes_on_the_results": {"notes": ["The free electrons' plasma energy is 4.28 eV (3.1 along a, 2.4 along b and 6.3 along c). The plasmon is given for light polarised along c, where the crystal conducts best. That polarisation's ε₁ first rises through zero at 4.38 eV, but with an ε₂ of 5.2 that is too damped to count as a plasmon. The lowest zero that is sharp, or has little loss, is the plasmon at 18.30 eV.", "For light polarised along c, the ε₂ of the transitions between bands is already over 1 at 0.3 eV, the lowest energy that is looked at, so no onset is given. A clear window, in which it stays under 1 just above the plasmon, is looked for only where the plasmon lies under 5 eV.", "At 633 nm, by axis, ε is 5.0 + 12i along a, 3.2 + 15i along b and −14 + 9.3i along c. Depending on the polarisation, it reflects 39% along a, 45% along b and 76% along c, a contrast of 36 points by the unrounded values.", "The absorption of a small sphere of it in water has no strong, clear peak between 0.5 and 5 eV, but rises to 53 μm² per μm³ by 5 eV. The sphere's plasmon needs ε₁ near −3.5 and a small ε₂.", "From 0.39 eV to 4.37 eV, ε₁ is negative for one polarisation and positive for another, and that is the widest of several such stretches. But to count as hyperbolic it has to be larger in size than ε₂ in both, and no such range is 0.05 eV wide. Within that stretch it comes nearest at 1.32 eV, where ε is 0.59 + 17i along a, 8.8 + 17i along b and −32 + 23i along c."]}, "run_times": {"this_property": ["r²SCAN single point with independent-particle optics (11 atoms, 384 k-points, 192-point k-mesh for the optics, 153 bands, k·p interpolation between the k-points): 2.5 min on 4 vCPUs (AMD EPYC)."]}}